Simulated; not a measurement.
{"formula": "U6ON5", "space_group": "C2/m", "property": "band gap", "method": {"name": "HSE06, without phonons or spin–orbit coupling", "program": "dft", "known_error": "In our tests HSE06 left no gap in two magnets that are measured to have one of about 1 eV or more."}, "notes": ["The calculation keeps the crystal's symmetry, so it could miss a gap that needs orbitals or charges to order, or atoms to pair.", "The remaining notes are on the crystal's structure and ground state.", "A partly filled 5f shell has several states in r²SCAN, and a calculation can end in one that is up to 0.1 eV per atom above the lowest, with another gap and another ranking of the magnetic orders. In our tests, r²SCAN's volumes for metals with moments on uranium ran from 4% too small to 7% too large. In our tests against measurement, r²SCAN bound U₂N₃ too strongly, by 0.12 to 0.15 eV per atom, though it had UN's formation energy right.", "DFT can miss strong correlation in the 5f bands of uranium, so the real states at the Fermi level may be quite different.", "r²SCAN can give a metal moments that are too large, or that the real one lacks, and can choose the wrong order."], "caution": "Some of these results are doubtful; see the notes after them.", "values": {"band_gap_eV": 0.0}, "structure": {"cell": {"a": 5.873, "b": 10.164, "c": 6.232, "beta": 108.25}, "sites": [["U", "4i", 0.251, 0, 0.748], ["U", "8j", 0.2489, 0.3326, 0.7491], ["O", "2a", 0, 0, 0], ["N", "2d", 0, 0.5, 0.5], ["N", "4g", 0, 0.3335, 0], ["N", "4h", 0, 0.1685, 0.5]], "relaxed_in": "r²SCAN", "starting_structure": "a calculated one from the Alexandria database"}, "ground_state": {"method": "r²SCAN", "program": "dft", "energy_above_hull_meV_per_atom": 15, "band_gap_eV": 0.0, "band_gap_with_spin_orbit_eV": 0.0, "magnetic_order": "antiferromagnetic"}, "notes_on_the_results": {"notes": ["HSE06's state is the lower of two that were found with the d or f orbitals filled differently, by 8 meV per atom.", "The remaining notes are on the crystal's structure and ground state.", "The ground state's moments on uranium are the spins alone, without the orbital moments that spin–orbit coupling brings. The real moments on uranium, and their order, may be quite different, and in many such metals they vanish.", "Spin–orbit coupling takes the ground state's density of states at the Fermi level from 0.62 to 0.75 per eV per atom."]}, "run_times": {"this_property": ["HSE06 single point with band energies, 2 runs (12 atoms, 100 k-points, bands at 12 k-points, spin-polarised): 42 to 80 min each on 16 vCPUs (AMD EPYC).", "PBEsol+U single point, 3 runs (12 atoms, 18 k-points, spin-polarised): 12 to 29 s each on 4 vCPUs (AMD EPYC), summing to 54 s.", "PBEsol+U search for the lowest filling of the orbitals (12 atoms, 18 k-points, spin-polarised, light settings): 72 s on 4 vCPUs (AMD EPYC).", "HSE06 single point with band energies, with its SCF unconverged, 4 runs (12 atoms, 100 k-points, bands at 12 k-points, spin-polarised): 92 s to 3.8 min each on 16 vCPUs (AMD EPYC), summing to 10 min.", "Together these used 35 vCPU-hours."]}}